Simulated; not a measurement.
{"material": "amorphous Hf₈₁Si₁₀Zr₉ oxide", "nominal_atomic_percent": {"Hf": 27.0, "O": 66.67, "Si": 3.33, "Zr": 3.0}, "how_its_cells_were_made": "The learned potential PET-MAD-S 1.6 cooled 6 melts of about 100 atoms (starting temperature 4200 to 4500 K) at 92 to 98 K/ps, with its pressure corrected to DFT's, to 45% of their starting temperature, and then to 300 K in a few ps. VASP, in r²SCAN+rVV10 without spin, then relaxed each glass's atoms and volume at 0 K. Springs kept the hot anions from pairing. So fast a quench leaves more disorder than a real glass has, and the composition may really crystallise or unmix.", "cell": "Number 1 of 6. One cell's values scatter about the glass's.", "atoms_in_the_cell": {"Hf": 27, "O": 66, "Si": 3, "Zr": 3}, "structure": {"method": "A learned potential's quench, last relaxed in r²SCAN+rVV10 by our DFT code.", "cubic_cell_side_angstrom": 10.647, "positions_angstrom": {"Hf": [[0.17, 8.85, 7.4], [8.51, 5.26, 2.06], [6.88, 7.61, 9.8], [10.11, 2.65, 7.03], [3.45, 8.15, 9.62], [1.19, 5.57, 8.65], [4.4, 8.83, 1.92], [2.97, 3.41, 6.77], [6.25, 7.28, 4.22], [8.08, 0.12, 9.17], [4.62, 0.8, 10.08], [2.2, 10.0, 4.56], [6.18, 2.5, 7.57], [6.34, 3.33, 3.69], [5.53, 9.08, 7.0], [2.48, 2.33, 3.34], [8.1, 10.54, 5.21], [2.07, 3.14, 0.03], [5.0, 0.84, 4.82], [9.82, 8.09, 3.86], [0.86, 5.03, 4.6], [7.35, 10.38, 1.96], [10.09, 8.66, 0.14], [2.68, 0.3, 7.61], [5.94, 5.89, 7.29], [3.74, 5.36, 3.11], [9.05, 5.76, 6.63]], "O": [[10.14, 6.51, 5.04], [8.47, 1.01, 0.36], [7.98, 6.53, 8.3], [9.92, 4.31, 8.32], [1.05, 4.88, 10.62], [6.77, 3.22, 9.55], [8.42, 3.62, 3.59], [0.55, 3.11, 3.96], [6.86, 0.91, 3.65], [0.26, 2.14, 10.62], [1.95, 6.24, 3.35], [1.51, 4.88, 6.61], [9.35, 1.6, 5.12], [4.63, 2.38, 3.23], [8.05, 6.81, 3.25], [7.35, 6.31, 5.77], [2.34, 1.48, 1.42], [6.34, 8.79, 2.59], [5.59, 5.15, 4.03], [9.82, 9.64, 8.89], [6.66, 9.05, 5.2], [4.18, 2.72, 10.58], [10.62, 6.89, 7.51], [1.05, 8.55, 4.1], [2.86, 4.13, 4.63], [8.67, 1.48, 7.8], [8.75, 9.78, 3.4], [2.85, 6.54, 8.75], [2.41, 3.93, 2.01], [4.78, 4.26, 7.25], [9.64, 1.79, 2.38], [9.41, 9.15, 5.88], [8.96, 3.7, 0.55], [6.41, 0.47, 6.43], [8.05, 9.12, 0.23], [1.33, 0.71, 3.62], [10.41, 5.22, 2.57], [10.34, 7.76, 1.9], [5.26, 7.56, 8.39], [0.62, 10.11, 0.67], [4.3, 9.92, 8.64], [5.66, 0.2, 1.02], [1.32, 2.03, 7.18], [6.67, 4.15, 1.78], [5.07, 7.27, 6.0], [6.09, 5.61, 9.53], [4.16, 1.83, 7.78], [2.37, 3.82, 8.77], [7.46, 4.23, 7.36], [0.42, 7.17, 10.08], [5.95, 2.66, 5.51], [9.79, 4.1, 5.72], [3.92, 10.02, 6.08], [1.91, 9.17, 8.52], [3.97, 10.21, 3.44], [3.3, 9.97, 0.44], [7.16, 9.15, 8.37], [2.36, 1.01, 9.63], [3.19, 1.67, 5.32], [5.24, 8.17, 0.17], [6.28, 0.94, 9.02], [1.25, 10.2, 6.34], [4.4, 7.32, 3.27], [4.24, 5.45, 1.2], [2.74, 7.64, 0.94], [8.18, 6.24, 0.28]], "Si": [[9.67, 2.56, 3.82], [1.95, 0.28, 0.43], [9.54, 2.19, 0.8]], "Zr": [[8.15, 4.65, 9.42], [1.18, 6.33, 1.38], [5.41, 4.26, 0.23]]}}, "density": {"method": "The volume that VASP's r²SCAN+rVV10 gave after the learned potential's quench.", "known_error": "It was 4% from the measured density (root mean square) in 45 oxide glasses and dense films.", "g_per_cm3": 8.58}, "thermal_conductivity": {"method": "Calculated by the harmonic theory of Allen and Feldman, in r²SCAN+rVV10 without spin, by our plane-wave PAW DFT code. That relaxed the cell's atoms again at its volume, to 0.003 eV/Å, and found its force constants by perturbation theory, at 500 eV and Γ. They were interpolated to 4×4×4 wavevectors, with the long-ranged forces of the Born charges. A mode's diffusivity sums its couplings to the others by the heat flux, and we gave that sum's delta function a Gaussian's standard deviation of 1.2 meV, which is four spacings of the lower half of the modes. The modes have Bose–Einstein statistics, and the structure is frozen at every temperature. Anharmonicity, the long free paths of sound waves, any electrons' heat and a film's interfaces are left out.", "known_error": "It usually reads low, and it failed its check on films. For about 55 bulk oxide glasses at room temperature, it gave a median 0.8 of the measured value, and 0.65 to 1.1 for eight in ten. About a quarter of those were measured as diffusivities, which we multiplied by our own heat capacities. For 19 oxide and nitride films the median was 0.8 too, but that range was 0.5 to 1.6, and it predicted the changes between one laboratory's films no better than assuming none. In–Zn and In–Ga–Zn oxides read 0.45 to 0.75, and no oxide of Hf or Zr could be checked. Other temperatures are nearly unchecked, and the cold values can be much lower still, as Si₃N₄'s was at 100 K.", "at_300_k_w_per_m_k": 0.855, "along_x_y_and_z_at_300_k_w_per_m_k": [0.818, 0.856, 0.891], "by_temperature_w_per_m_k": {"100 K": 0.422, "150 K": 0.583, "200 K": 0.704, "250 K": 0.792, "300 K": 0.855, "400 K": 0.934, "500 K": 0.978, "600 K": 1.0}}, "dielectric_response": {"method": "Perturbation theory in r²SCAN+rVV10 by our DFT code, on a shifted 2×2×2 mesh, with the ions' part from the harmonic modes at Γ. One soft mode can dominate that part in a cell.", "known_error": "These weren't themselves checked against measurements. In 356 oxide cells both constants were a median 2% above those of a method in VASP, whose static constant erred by about 25% against measured oxides. That one was 1.6 to 1.8 times too high for five of nine films with much La or Zr, and only 0.4 to 0.6 of the four highest measured constants, those of Nb₂O₅, SrTa₂O₆, LaLuO₃ and a bismuth borate.", "electronic_dielectric_constant": 4.26, "static_dielectric_constant": 17.3, "mean_born_charges_e": {"Hf": 4.99, "O": -2.43, "Si": 3.81, "Zr": 4.82}}, "run_times": ["r²SCAN+rVV10 relaxation, perturbation theory with a field and Allen–Feldman sums in our DFT code (99 atoms): 735 s on 16 vCPUs (AMD EPYC)."]}